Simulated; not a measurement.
{"formula": "In7GeIrO8", "space_group": "F-43m", "property": "point defect", "of": {"defect": "N on O's site", "site": ["O", "16e", 0.8796, 0.8796, 0.8796]}, "method": {"name": "r²SCAN supercell at one k-point, searched from several starting structures in PBEsol, relaxed in VASP, given its energies by single points in our DFT code, corrected for its size, and set against HSE06's band edges", "program": "VASP 6.6.1 for the supercells' structures, with our DFT code for their energies, our DFT code for the band edges and the permittivity, and pydefect 0.10.1 for the correction", "known_error": "Twenty-four acceptors' levels were 0.26 eV from measured ones on average, and mostly too deep; formation energies were 0.5 eV off for Schottky and Frenkel pairs, nearly all in halides, and a like calculation of neutral oxygen vacancies was 0.8 eV off. All those tests but the oxygen vacancies' had VASP's energies for the supercells, and not our DFT code's. The cells weren't relaxed again in our DFT code, which would usually change the energies only slightly."}, "notes": ["This method has missed carriers that trap themselves on low-spin Co in its oxides, so it may miss one on Ir here, and a level near a band edge may in truth be deeper.", "N₂ and O₂ are taken as no richer than at 1000 K and 1 bar, and all else is at 0 K.", "Each charge's spin was chosen at a k-point that splits degenerate levels, and in PBEsol unless another came close there, so a higher one may be the true one. Only the nearest neighbours are listed, so longer bonds may be left out.", "The remaining notes are on the crystal's structure and ground state.", "The gap of an oxide of Zn, Cd, In or tetravalent Sn in r²SCAN is often half the real one."], "caution": "Some of these results are doubtful; see the notes after them.", "structure": {"cell": {"a": 10.162}, "sites": [["In", "4a", 0, 0, 0], ["In", "24g", 0.5007, 0.25, 0.25], ["Ge", "4b", 0.5, 0.5, 0.5], ["Ir", "4c", 0.25, 0.25, 0.25], ["O", "16e", 0.6011, 0.6011, 0.6011], ["O", "16e", 0.8796, 0.8796, 0.8796]], "relaxed_in": "r²SCAN", "starting_structure": "a calculated one from the Materials Project"}, "values": {"host_band_gap_eV": 1.38, "stable_charges": null, "transition_levels": [{"charges": "0/-1", "above_valence_band_eV": null, "below_conduction_band_eV": null}], "formation_energy_with_fermi_level_at_valence_band_top_eV": {"0": null, "-1": 2.67}, "formation_energy_with_fermi_level_in_mid_gap_eV": null, "growth_for_these_energies": {"favours_the_defect": "most", "chemical_potentials_from_elements_at_0_K_eV": {"N": -1.03, "O": -3.12}, "in_equilibrium_with": ["elemental Ge", "elemental In", "N₂ gas at 1000 K and 1 bar", "solid IrIn₃ from the Materials Project"]}}, "ground_state": {"method": "r²SCAN", "program": "our DFT code", "energy_above_hull_meV_per_atom": 0, "magnetic_order": "none"}, "notes_on_the_results": {"notes": ["Charges from +3 to −1 were calculated, in a supercell of 68 atoms whose images lie 10.2 Å apart. There, at one mean-value k-point, away from Γ, VASP relaxed 16 defect structures with PBEsol, and then, with r²SCAN, the best at each charge that the defect held. A relaxation stops, often at its first step in the second functional, once it is predicted to gain under 4 meV more in the first or 8 meV in the second, and that gain is counted. One that runs out of steps may have up to 50 meV left. The size correction (after Kumagai and Oba) uses a static permittivity of 16.5. Of two sites it is on the one that is lowest at a charge of −1, by 0.07 eV in PBEsol. Its other charges were started only there, and on another site its levels may differ.", "Aligned by the mean electrostatic potential, HSE06's valence-band top lies 0.33 eV below r²SCAN's, and its conduction-band bottom 0.27 eV above r²SCAN's, whose gap is 0.78 eV with the supercell's settings. These values leave out spin–orbit coupling, which narrows the ground state's gap by 0.10 eV. Unless it is said below, a deep level stays put while those edges move, so its depth changes by that edge's shift.", "The formation energies and levels are from single points in our DFT code with r²SCAN, at the same k-point, on the structures that VASP relaxed: the perfect cell's and the defect's at charges of +3, +2, +1, 0 and −1. The elements' energies are our DFT code's too, as the chemical potentials are. The structures, the spins, the orbitals that decide which states count and the trapped hole's binding are VASP's. So are r²SCAN's own gap and band edges above.", "The level (0/−1) isn't settled: at a charge of 0, the search for a trapped hole found only one that has at most a quarter of its orbital on any one atom, and whose depth this method can't give. Such a carrier can still be a small polaron that one atom shares with its neighbours. By r²SCAN or r²SCAN+rVV10, with the self-interaction taken out, most that we examined had over two thirds of their orbital on seven atoms. At a charge of +1 the hole has a wide orbital made of the band's own states, so that hole's energy is counted from the valence-band top, and moves with it from r²SCAN to HSE06.", "At a charge of −1, it has 4 In at 2.09 to 2.15 Å, where O had 4 In at 2.12 to 2.22 Å. At a charge of +1, with two unpaired electrons, it has 4 In at 2.11 to 2.18 Å, where O had 4 In at 2.12 to 2.22 Å.", "These further numbers aren't settled. A state at a charge of 0 isn't counted, since a carrier might trap itself more deeply. If it is counted, then by r²SCAN's own states, at +3, +2, +1, 0 and −1, (+1/0) lies 0.11 eV above the valence-band top, and (0/−1) lies 0.61 eV below the conduction-band bottom. A carrier in a wide orbital is counted from its band edge there, and moves with it from r²SCAN to HSE06. The energy of a hole in a wide orbital depends on the cell. At its one k-point, the perfect crystal's highest filled level lies 0.03 eV below the valence-band top. At a charge of 0 the search for a trapped hole found one that is bound by 0.70 eV, but only 16% of it lies on its leading atom. The distortion that traps the hole costs 0.43 eV, so that its light would peak at 0.25 eV.", "Whether a charge more positive than 0 is stable isn't known, since that turns on an energy that this method can't give.", "These numbers aren't settled, and are only for information. With the Fermi level at the valence-band top, the formation energy came out at 2.37 eV at a charge of +3, 2.17 eV at +2, 1.79 eV at +1 and 2.52 eV or less at 0. A bound isn't a run's energy, but that of the next charge with a weakly bound carrier added. Counted from the valence-band top, the runs put the level (+1/−1) at 0.44 eV.", "With two or more holes, this defect may have a lower structure than the search found, since the atoms around it can then bond or move in more ways than were tried. So the values that this is likeliest to change aren't given, and the others are for the structures that were found."]}, "run_times": {"this_property": ["Our DFT code, HSE06 single point (17 atoms, 4×4×4 k-mesh): 34 s on 16 vCPUs (AMD EPYC).", "Our DFT code, r²SCAN single point with band energies (17 atoms, 4×4×4 k-mesh, bands at 4 k-points): 11 s on 4 vCPUs (AMD EPYC).", "Our DFT code, r²SCAN DFPT Γ-point phonons, permittivity and Born charges with their ground state (17 atoms, 5×5×5 k-mesh, further k-points of its own for the field's response): 2.2 min on 16 vCPUs (AMD EPYC).", "pydefect, finite-size charge corrections, 30 runs: 2 to 4 s each on 4 vCPUs (AMD EPYC), summing to 76 s.", "Our DFT code, r²SCAN single point, 6 runs (68 atoms, 1 k-point): from 20 s (charged cell) to 1.7 min (spin-polarised, charged cell) on 4 vCPUs (Intel Xeon), summing to 4.5 min.", "Its runs, timed or not, include those on the perfect crystal, and any on an element, but not those behind its hull of competing phases."]}}